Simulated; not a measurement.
{"step": "CH3CH2I* → CH3CHI* + H*", "covered_by": "Me-amd*, 4 in the cell, or 2.5 a nm²", "abbreviations": {"Me-amd": "N,N'-dimethylacetamidinate, C4H9N2"}, "face": "Rh(111)", "about": "Part of a network of reactions for the thermal atomic layer deposition of Rh on itself. The slab was cut from the crystal at rev-vdW-DF2's lattice (a = 3.811 Å), and is 6.6 Å thick, with its lowest 50% of atoms held. In rev-vdW-DF2's tests of this slab with Cl, CO and an adatom, a finer k-mesh than the energies' moved an energy of adsorption by up to 0.01 eV (0.6%), a wider cell (where the site was the same) by 0.04 eV (2.1%), and more held layers by 0.06 eV (3.0%), where the percentages are of those energies' mean size. The clean slab has no moment in rev-vdW-DF2, but r²SCAN+rVV10 has a magnetic state that is 3 meV an atom lower, which isn't used.", "method": "Plane-wave PAW DFT in our DFT code. rev-vdW-DF2 made the structures and vibrations, from starts that learned potentials proposed, and r²SCAN+rVV10, optB88-vdW and RPBE are single points on those structures. optB88-vdW is close kin to rev-vdW-DF2, so their agreement shows little. RPBE has no dispersion, so it binds large fragments too weakly, to the slab and to each other. A star marks what is adsorbed. Energies are electronic, with no zero-point energy unless they say so. PET-MAD ran with D3 dispersion. The slab is Rh100, with its lowest 50 atoms held, in a cell of 1.57 nm² by 25 Å, with a dipole correction. Its k-mesh is 2×2 shifted for structures and 3×3 for energies, which are extrapolated from a Gaussian smearing of 0.2 eV. Each energy had a search for lower electronic states. rev-vdW-DF2's also tested for a magnet, and the other methods have spin only where it found one. In a bond or a structure the slab's atoms are marked (s) and the layer's (l), and z is from the slab's highest atom under the layer alone. Atoms count as bonded within 1.22 times the sum of their covalent radii plus 0.1 Å, and hollows of different stacking aren't told apart. Wavenumbers are with the slab held still, so by the reduced mass the stretch of a bond to one of its atoms is too low, by up to about half where that atom is much the lighter. The layer is held still too, so the stretch of a heavy atom's bond to one of its light atoms can be several times too low. The layer's copies are spectators, and whatever the equation names is added to them. Every structure has that same count, which stay whole on the slab but are arranged anew, and its energy is taken against the layer alone, as its own search arranged it, which needn't be the lowest way. What is added can squeeze the spectators into the rest of a small cell, which can cost more than on a wide face at this coverage. Only a metal atom that is added, bare or in a complex, may bond to spectators, and not if one of its ligands is their like. Any other bond to one counts as another species, and so as another step. Whether such a layer would form, or last at a process's temperature, isn't tested here. Each reactant and product is at its lowest found, in a cell of its own with the whole layer.", "the_layer_alone_in_rev-vdW-DF2": {"copies_by_their_bonds": {"N to 1 Rh (×2)": 4}}, "search": "The learned potential PET-MAD began 36 scans and 80 guesses with the bonds half made, tried tops in 80 further arrangements of the spectators, and refined the lowest. DFT tried 1 of its lowest paths, and a lower one may exist. Moves between sites, of the spectators too, are taken to be faster than the step.", "known_errors": ["Against 15 barriers of small molecules on Ru, Rh, Ir and NiAl, derived from measurements (three are those of functionals that match molecular beams, one of them RPBE), the mean absolute error was 0.41 eV (46% of the mean size) in rev-vdW-DF2, 0.50 (55%) in r²SCAN+rVV10, 0.35 (39%) in optB88-vdW and 0.16 (18%) in RPBE. On average rev-vdW-DF2 put the 7 from the gas 0.56 eV (77%) too low, the 5 splittings on the surface 0.29 eV (31%) too low and the 3 recombinations 0.28 eV (22%) too high. In rev-vdW-DF2, 29 differences between them of over 0.2 eV (0.87 on average) were 58% off, and 86% had the right sign. So rev-vdW-DF2 missed our pass mark (0.2 eV and 25%, with differences under 50% off and 85% right in sign). RPBE met it. Trends between faces are barely tested. No measured case had a halogen, a precursor or a large ligand, or was on Mo or a silicide.", "That check is of clean faces. Among spectators only two values were checked, water's binding among O on Ru and CO's barrier to burning among O on Rh (with 0.44 of a layer, against the measured 0.5), and the mean absolute error was 0.18 eV (20% of the mean size) in rev-vdW-DF2, 0.33 (37%) in r²SCAN+rVV10, 0.18 (21%) in optB88-vdW and 0.27 (30%) in RPBE. These are too few for a pass.", "A lower arrangement may exist. A fragment that is no step's reactant has seldom had such a start.", "Of 161 random states and tops on covered faces, a search twice as long from another seed found one lower by over 0.1 eV for 29 (18%), by 1.12 eV at most, and only a higher one for 25. It found one for 1 of the 2 that had none.", "In 14 random cases with no spin in the narrower cells, VASP's r²SCAN+rVV10 gave the saddles' heights over their two ends within 0.008 eV of this program's on average (1.0% of their mean size), and 0.04 eV at worst."], "outcome": "The top is a saddle that was converged on DFT's forces, with a negative curvature along its mode. DFT relaxations from its two sides gave the structures before and after it. Those could stop at 0.05 eV/Å, so either may be a shelf and no true minimum.", "top_above_the_reactants_eV": {"covered": {"rev-vdW-DF2": 1.12, "optB88-vdW": 1.24, "RPBE": 1.84}}, "top_above_the_free_molecule_eV": {"covered": {"rev-vdW-DF2": 0.09, "r²SCAN+rVV10": -0.24, "optB88-vdW": 0.15, "RPBE": 2.31, "range": "2.55 eV, 366% of their mean size (0.39 eV without RPBE)", "signs": "differ"}}, "top_above_the_products_eV": {"covered": {"rev-vdW-DF2": 0.56, "r²SCAN+rVV10": 0.69, "optB88-vdW": 0.58, "RPBE": 0.33, "range": "0.36 eV, 67% of their mean size (0.13 eV without RPBE)"}}, "reaction_energy_eV": {"covered": {"rev-vdW-DF2": 0.56, "optB88-vdW": 0.67, "RPBE": 1.51, "signs": "agree"}}, "rates": {"about": "By transition-state theory, at kT/h over the highest in free energy of the top and the two sides, with no tunnelling, diffusion or count of equivalent paths. Where two fragments meet, a constant is per site, and is to be multiplied by both coverages. The adsorbate's atoms vibrate harmonically on a rigid slab, with imaginary modes and those under 50 cm⁻¹ raised to that, which understates the entropy of what is loosely bound. They leave out the layer's own vibrations and the entropy of its arrangements.", "°C": [200, 300, 400], "forward": {"rev-vdW-DF2_zero_point_change_to_the_top_eV": -0.13, "rev-vdW-DF2_prefactor_over_the_top_at_300_°C_per_s": "3.0e+11", "log10_rate_constant_per_s": {"rev-vdW-DF2": [1.0, 2.9, 4.2], "r²SCAN+rVV10": [2.3, 3.9, 5.0], "optB88-vdW": [-0.4, 1.7, 3.2], "RPBE": [-6.7, -3.6, -1.3], "range": [9.0, 7.5, 6.3], "range_without_RPBE": [2.7, 2.2, 1.8]}}, "backward": {"rev-vdW-DF2_zero_point_change_to_the_top_eV": 0.0, "rev-vdW-DF2_prefactor_over_the_top_at_300_°C_per_s": "7.9e+12", "log10_rate_constant_per_s": {"rev-vdW-DF2": [7.0, 8.0, 8.8], "r²SCAN+rVV10": [5.5, 6.9, 7.8], "optB88-vdW": [6.7, 7.9, 8.6], "RPBE": [9.3, 10.0, 10.5], "range": [3.8, 3.1, 2.7], "range_without_RPBE": [1.5, 1.1, 1.0]}}, "from_the_gas": {"about": "Of an ideal gas that is trapped at every collision, and then either leaves or takes this step, on 15 sites a nm². It assumes a free way to where the path begins, which may be a ready hole in the layer, so the real chance may be orders of magnitude lower.", "collisions_per_site_and_s_at_10_Pa": [6500.0, 5900.0, 5400.0], "log10_chance_per_collision_if_the_way_in_is_free": {"rev-vdW-DF2": [-4.7, -4.6, -4.5], "r²SCAN+rVV10": [-1.2, -1.7, -2.0], "optB88-vdW": [-5.3, -5.1, -4.9], "RPBE": [-28.4, -24.2, -21.1], "range": [27.2, 22.5, 19.1], "range_without_RPBE": [4.1, 3.4, 2.9]}}}, "in_rev-vdW-DF2": {"apart": {"CH3CH2I*": "I to 3 Rh", "CH3CHI*": "C to 1 Rh; I to 1 Rh", "H*": "H to 3 Rh"}, "along_the_path": {"before": {"eV_against_the_top_on_the_structures_mesh": -0.72, "parting_C5–H6_Å": 1.1, "bonded": "I to 2 Rh"}, "top": {"eV_against_the_top_on_the_structures_mesh": 0.0, "parting_C5–H6_Å": 1.37, "bonded": "C to 1 Rh; H to 1 Rh; I to 3 Rh"}, "after": {"eV_against_the_top_on_the_structures_mesh": -0.56, "parting_C5–H6_Å": 2.25, "bonded": "C to 1 Rh; H to 3 Rh; I to 3 Rh"}}, "at_the_top": {"bonds_to_the_slab_Å": {"C5–Rh(s)": [2.24], "H6–Rh(s)": [1.66], "I8–Rh(s)": [2.63, 2.73, 3.14]}, "own_bonds_Å": {"C1–H2": 1.1, "C1–H3": 1.1, "C1–H4": 1.11, "C1–C5": 1.52, "C5–H6": 1.37, "C5–H7": 1.1, "C5–I8": 2.24}, "bader_charge_e": 0.13, "bader_charges_e": {"C1": 0.02, "H2": -0.02, "H3": 0.01, "H4": 0.02, "C5": -0.26, "H6": 0.05, "H7": 0.04, "I8": 0.27}, "work_function_eV": {"the_layer_alone": 3.09, "with_it": 2.96}, "wavenumbers_cm-1": "586i 69 93 111 124 143 258 284 384 511 598 929 1005 1017 1047 1190 1348 1408 1415 1717 2885 2944 2987 2997", "to_the_nearest_spectators_Å": ["H3–H(l) 2.22", "C1–H(l) 2.76", "I8–N(l) 2.82"]}}, "notes": ["Some of the clean face's values are from a cell of another width.", "The clean face's top is no saddle.", "In RPBE the reactant lies above the free molecule at this structure, so barriers and rates from that state mean little there."], "doubts": ["The barrier to getting through the layer from the gas has no estimate here, and may be what limits this step."], "run_times": ["a search for a fragment's layers with the learned potential PET-MAD (220 atoms): 6,507 s on 16 vCPUs (AMD EPYC).", "anneals by molecular dynamics, and relaxations with a learned potential, and not DFT (160 atoms): 91 s on one shared H100.", "relaxations with a learned potential, and not DFT (160 atoms): 2 s on one shared H100.", "rev-vdW-DF2 relaxation of a slab in our DFT code, 4 runs (160 atoms): 304 to 665 s each on 16 vCPUs (AMD EPYC).", "rev-vdW-DF2 single point on a slab in our DFT code, with a search for lower electronic states, 3 runs (160 to 168 atoms): 145 to 4,674 s each on 16 vCPUs (AMD EPYC, Intel Xeon).", "a search for a fragment's poses with the learned potential PET-MAD (108 atoms): 525 s on 16 vCPUs (Intel Xeon).", "a search for a step's saddles with the learned potential PET-MAD, 2 runs (108 to 168 atoms): 3,937 to 8,502 s each on 16 vCPUs (AMD EPYC, Intel Xeon).", "a search for a fragment's poses among spectators with the learned potential PET-MAD (168 atoms): 943 s on 16 vCPUs (AMD EPYC).", "rev-vdW-DF2 search for a saddle and its ends in our DFT code, with the learned potential PET-MAD choosing the steps (168 atoms): 1,531 s on 16 vCPUs (Intel Xeon).", "r²SCAN+rVV10 single point on a slab in our DFT code, with a search for lower electronic states, 2 runs (160 to 168 atoms): 426 to 677 s each on 16 vCPUs (AMD EPYC, Intel Xeon).", "optB88-vdW single point on a slab in our DFT code, with a search for lower electronic states, 2 runs (160 to 168 atoms): 123 to 170 s each on 16 vCPUs (AMD EPYC, Intel Xeon).", "RPBE single point on a slab in our DFT code, with a search for lower electronic states, 2 runs (160 to 168 atoms): 173 to 175 s each on 16 vCPUs (AMD EPYC, Intel Xeon).", "rev-vdW-DF2 force constants of an adsorbate by finite differences in our DFT code, 2 runs (168 atoms): 1,303 to 3,385 s each on 16 vCPUs (Intel Xeon)."]}